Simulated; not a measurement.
{"series": "Binding of C₆H₅N₃, to give M(II) with 1 × benzotriazole, at a net charge of +2", "what_changes": "the element M", "about": "These values are gathered from the members' own records, and the series may have further members that aren't given here. A pair of members is compared in the methods that have both. The methods disagree on it if two put it in opposite orders, each by more than any stated margin, and it's otherwise too close to tell if one is within that margin. Signs are counted likewise. A percentage is null where the mean size is within the margin. Agreement between methods doesn't show that they're right.", "quantities": [{"quantity": "log₁₀ K of binding, with 12 outer waters", "methods_and_checks": ["Single points in def2-TZVPD and SMD water, with any CCSD(T) in a local approximation (DLPNO) and near its basis limit, on B3LYP-D4's structures and vibrations of the lowest forms that a learned potential proposed, at 25 °C. Any CCSD(T) has ωB97M-V's outer waters. All methods share their arrangements, which scatter by about 6 kJ/mol a solute, so small differences between members may be chance. Against 553 binding constants that were measured, or follow from measured constants, ωB97M-V's values with 12 outer waters were 2.5 powers of ten off on average (50% of their mean size), with a mean error of +1.8. The other methods' average misses were: PBE0-D3(BJ) 3.3, r²SCAN-D4 2.9, CCSD(T) 2.5 (on 131). Between like-charged cases that differ only in the ion or the ligand, the 2741 changes were off by 67% of their measured mean size, and 92% of the 1754 of a power of ten or more had the right sign. Within one oxidation state, the 2708 changes were off by 67% of their measured mean size, and 92% of the 1736 of a power of ten or more had the right sign. The check of ωB97M-V, whose marks were 2 powers of ten, 50% and 85%, was missed."], "members": [{"member": "Mn", "note": "[Mn(H₂O)₆]²⁺ + C₆H₅N₃ ⇌ [Mn(C₆H₅N₃)(H₂O)₅]²⁺ + H₂O.", "ωB97M-V": 0.2, "PBE0-D3(BJ)": 0.5, "r²SCAN-D4": 0.3}, {"member": "Fe", "note": "[Fe(H₂O)₆]²⁺ + C₆H₅N₃ ⇌ [Fe(C₆H₅N₃)(H₂O)₅]²⁺ + H₂O.", "ωB97M-V": 0.7, "PBE0-D3(BJ)": 0.7, "r²SCAN-D4": 0.8}, {"member": "Co", "note": "[Co(H₂O)₆]²⁺ + C₆H₅N₃ ⇌ [Co(C₆H₅N₃)(H₂O)₅]²⁺ + H₂O.", "ωB97M-V": 1.1, "PBE0-D3(BJ)": 1.3, "r²SCAN-D4": 1.1}, {"member": "Ni", "note": "[Ni(H₂O)₆]²⁺ + C₆H₅N₃ ⇌ [Ni(C₆H₅N₃)(H₂O)₅]²⁺ + H₂O.", "ωB97M-V": 2.6, "PBE0-D3(BJ)": 2.0, "r²SCAN-D4": 2.2}, {"member": "Cu", "note": "[Cu(H₂O)₆]²⁺ + C₆H₅N₃ ⇌ [Cu(C₆H₅N₃)(H₂O)₅]²⁺ + H₂O. Its record lists a doubt.", "ωB97M-V": 2.4, "PBE0-D3(BJ)": 2.1, "r²SCAN-D4": 1.5}, {"member": "Zn", "note": "[Zn(H₂O)₆]²⁺ + C₆H₅N₃ ⇌ [Zn(C₆H₅N₃)(H₂O)₅]²⁺ + H₂O.", "ωB97M-V": -0.1, "PBE0-D3(BJ)": -0.5, "r²SCAN-D4": -0.6}, {"member": "Ru", "note": "[Ru(H₂O)₆]²⁺ + C₆H₅N₃ ⇌ [Ru(C₆H₅N₃)(H₂O)₅]²⁺ + H₂O. Its record lists a doubt.", "ωB97M-V": 7.7, "PBE0-D3(BJ)": 10.8, "r²SCAN-D4": 12.7}, {"member": "Pd", "note": "[Pd(H₂O)₄]²⁺ + C₆H₅N₃ ⇌ [Pd(C₆H₅N₃)(H₂O)₃]²⁺ + H₂O. Its record lists a doubt.", "ωB97M-V": 7.8, "PBE0-D3(BJ)": 8.1, "r²SCAN-D4": 9.1, "CCSD(T)": 9.1}, {"member": "Cd", "note": "[Cd(H₂O)₇]²⁺ + C₆H₅N₃ ⇌ [Cd(C₆H₅N₃)(H₂O)₅]²⁺ + 2 H₂O.", "ωB97M-V": 2.2, "PBE0-D3(BJ)": 4.0, "r²SCAN-D4": 2.4}, {"member": "Sn", "note": "[Sn(H₂O)₅]²⁺ + C₆H₅N₃ ⇌ [Sn(C₆H₅N₃)(H₂O)₃]²⁺ + 2 H₂O.", "ωB97M-V": 0.9, "PBE0-D3(BJ)": 1.4, "r²SCAN-D4": 1.2, "CCSD(T)": 2.2}, {"member": "Pt", "note": "[Pt(H₂O)₄]²⁺ + C₆H₅N₃ ⇌ [Pt(C₆H₅N₃)(H₂O)₃]²⁺ + H₂O.", "ωB97M-V": 10.9, "PBE0-D3(BJ)": 11.5, "r²SCAN-D4": 11.8, "CCSD(T)": 12.0}, {"member": "Hg", "note": "[Hg(H₂O)₆]²⁺ + C₆H₅N₃ ⇌ [Hg(C₆H₅N₃)(H₂O)₅]²⁺ + H₂O.", "ωB97M-V": 4.6, "PBE0-D3(BJ)": 4.8, "r²SCAN-D4": 3.9}, {"member": "Pb", "note": "[Pb(H₂O)₆]²⁺ + C₆H₅N₃ ⇌ [Pb(C₆H₅N₃)(H₂O)₄]²⁺ + 2 H₂O.", "ωB97M-V": 0.9, "PBE0-D3(BJ)": 0.6, "r²SCAN-D4": 0.6}], "agreement": {"margin": 0.5, "all methods": {"on_each_member's_sign": {"agree": 11, "disagree": 0, "too_close_to_tell": 2}, "on_each_pair's_order": {"agree": 62, "disagree": 1, "too_close_to_tell": 15}}, "PBE0-D3(BJ) against ωB97M-V": {"on_each_member's_sign": {"agree": 11, "disagree": 0, "too_close_to_tell": 2}, "on_each_pair's_order": {"agree": 65, "disagree": 0, "too_close_to_tell": 13}, "mean_difference": 0.415, "mean_absolute_difference_as_percent_of_the_mean_size": 20.4, "mean_absolute_difference_in_changes_between_members_as_percent_of_their_mean_size": 27.0}, "r²SCAN-D4 against ωB97M-V": {"on_each_member's_sign": {"agree": 11, "disagree": 0, "too_close_to_tell": 2}, "on_each_pair's_order": {"agree": 62, "disagree": 1, "too_close_to_tell": 15}, "mean_difference": 0.392, "mean_absolute_difference_as_percent_of_the_mean_size": 25.4, "mean_absolute_difference_in_changes_between_members_as_percent_of_their_mean_size": 36.7}, "CCSD(T) against ωB97M-V": {"on_each_member's_sign": {"agree": 3, "disagree": 0}, "on_each_pair's_order": {"agree": 3, "disagree": 0}, "mean_difference": 1.23, "mean_absolute_difference_as_percent_of_the_mean_size": 18.9, "mean_absolute_difference_in_changes_between_members_as_percent_of_their_mean_size": 2.0}}}, {"quantity": "log₁₀ K of binding, with no outer waters", "methods_and_checks": ["Single points in def2-TZVPD and SMD water, with any CCSD(T) in a local approximation (DLPNO) and near its basis limit, on B3LYP-D4's structures and vibrations of the lowest forms that a learned potential proposed, at 25 °C. Each species' form was chosen by ωB97M-V, allowing for outer waters, and so needn't be its lowest without them, or in another method. Against 553 binding constants that were measured, or follow from measured constants, ωB97M-V's values with no outer waters were 9.3 powers of ten off on average (185% of their mean size), with a mean error of +9.3. The other methods' average misses were: PBE0-D3(BJ) 10.0, r²SCAN-D4 10.1, LC-ωPBE-D3(BJ) 10.4, CCSD(T) 9.1 (on 188). Between like-charged cases that differ only in the ion or the ligand, the 2741 changes were off by 121% of their measured mean size, and 93% of the 1754 of a power of ten or more had the right sign. Within one oxidation state, the 2708 changes were off by 120% of their measured mean size, and 93% of the 1736 of a power of ten or more had the right sign. The check of ωB97M-V, whose marks were 2 powers of ten, 50% and 85%, was missed."], "members": [{"member": "Mn", "note": "[Mn(H₂O)₆]²⁺ + C₆H₅N₃ ⇌ [Mn(C₆H₅N₃)(H₂O)₅]²⁺ + H₂O.", "ωB97M-V": -0.8, "PBE0-D3(BJ)": -0.2, "r²SCAN-D4": -0.6, "LC-ωPBE-D3(BJ)": 0.2}, {"member": "Fe", "note": "[Fe(H₂O)₆]²⁺ + C₆H₅N₃ ⇌ [Fe(C₆H₅N₃)(H₂O)₅]²⁺ + H₂O.", "ωB97M-V": -0.1, "PBE0-D3(BJ)": 0.6, "r²SCAN-D4": 0.3, "LC-ωPBE-D3(BJ)": 1.0}, {"member": "Co", "note": "[Co(H₂O)₆]²⁺ + C₆H₅N₃ ⇌ [Co(C₆H₅N₃)(H₂O)₅]²⁺ + H₂O.", "ωB97M-V": 0.5, "PBE0-D3(BJ)": 1.1, "r²SCAN-D4": 0.9, "LC-ωPBE-D3(BJ)": 1.7}, {"member": "Ni", "note": "[Ni(H₂O)₆]²⁺ + C₆H₅N₃ ⇌ [Ni(C₆H₅N₃)(H₂O)₅]²⁺ + H₂O.", "ωB97M-V": 1.9, "PBE0-D3(BJ)": 2.5, "r²SCAN-D4": 2.3, "LC-ωPBE-D3(BJ)": 3.2}, {"member": "Cu", "note": "[Cu(H₂O)₆]²⁺ + C₆H₅N₃ ⇌ [Cu(C₆H₅N₃)(H₂O)₅]²⁺ + H₂O. Its record lists a doubt.", "ωB97M-V": 2.6, "PBE0-D3(BJ)": 3.3, "r²SCAN-D4": 3.4, "LC-ωPBE-D3(BJ)": 4.2}, {"member": "Zn", "note": "[Zn(H₂O)₆]²⁺ + C₆H₅N₃ ⇌ [Zn(C₆H₅N₃)(H₂O)₅]²⁺ + H₂O.", "ωB97M-V": -0.4, "PBE0-D3(BJ)": 0.1, "r²SCAN-D4": -0.4, "LC-ωPBE-D3(BJ)": 0.7}, {"member": "Ru", "note": "[Ru(H₂O)₆]²⁺ + C₆H₅N₃ ⇌ [Ru(C₆H₅N₃)(H₂O)₅]²⁺ + H₂O. Its record lists a doubt.", "ωB97M-V": 6.7, "PBE0-D3(BJ)": 9.8, "r²SCAN-D4": 11.7, "LC-ωPBE-D3(BJ)": 8.4}, {"member": "Pd", "note": "[Pd(H₂O)₄]²⁺ + C₆H₅N₃ ⇌ [Pd(C₆H₅N₃)(H₂O)₃]²⁺ + H₂O. Its record lists a doubt.", "ωB97M-V": 8.2, "PBE0-D3(BJ)": 9.9, "r²SCAN-D4": 9.7, "LC-ωPBE-D3(BJ)": 10.1, "CCSD(T)": 9.5}, {"member": "Cd", "note": "[Cd(H₂O)₇]²⁺ + C₆H₅N₃ ⇌ [Cd(C₆H₅N₃)(H₂O)₅]²⁺ + 2 H₂O.", "ωB97M-V": 0.7, "PBE0-D3(BJ)": 2.4, "r²SCAN-D4": 0.1, "LC-ωPBE-D3(BJ)": 2.8}, {"member": "Sn", "note": "[Sn(H₂O)₅]²⁺ + C₆H₅N₃ ⇌ [Sn(C₆H₅N₃)(H₂O)₃]²⁺ + 2 H₂O.", "ωB97M-V": -0.6, "PBE0-D3(BJ)": 0.3, "r²SCAN-D4": -0.8, "LC-ωPBE-D3(BJ)": 1.4, "CCSD(T)": 0.7}, {"member": "Pt", "note": "[Pt(H₂O)₄]²⁺ + C₆H₅N₃ ⇌ [Pt(C₆H₅N₃)(H₂O)₃]²⁺ + H₂O.", "ωB97M-V": 10.8, "PBE0-D3(BJ)": 12.7, "r²SCAN-D4": 12.5, "LC-ωPBE-D3(BJ)": 12.6, "CCSD(T)": 12.0}, {"member": "Hg", "note": "[Hg(H₂O)₆]²⁺ + C₆H₅N₃ ⇌ [Hg(C₆H₅N₃)(H₂O)₅]²⁺ + H₂O.", "ωB97M-V": 2.4, "PBE0-D3(BJ)": 3.4, "r²SCAN-D4": 2.6, "LC-ωPBE-D3(BJ)": 3.9}, {"member": "Pb", "note": "[Pb(H₂O)₆]²⁺ + C₆H₅N₃ ⇌ [Pb(C₆H₅N₃)(H₂O)₄]²⁺ + 2 H₂O.", "ωB97M-V": -1.6, "PBE0-D3(BJ)": -0.3, "r²SCAN-D4": -1.8, "LC-ωPBE-D3(BJ)": 0.0, "CCSD(T)": -0.8}], "agreement": {"margin": 0.5, "all methods": {"on_each_member's_sign": {"agree": 6, "disagree": 1, "too_close_to_tell": 6}, "on_each_pair's_order": {"agree": 62, "disagree": 2, "too_close_to_tell": 14}}, "PBE0-D3(BJ) against ωB97M-V": {"on_each_member's_sign": {"agree": 7, "disagree": 0, "too_close_to_tell": 6}, "on_each_pair's_order": {"agree": 65, "disagree": 0, "too_close_to_tell": 13}, "mean_difference": 1.18, "mean_absolute_difference_as_percent_of_the_mean_size": 41.0, "mean_absolute_difference_in_changes_between_members_as_percent_of_their_mean_size": 19.1}, "r²SCAN-D4 against ωB97M-V": {"on_each_member's_sign": {"agree": 9, "disagree": 0, "too_close_to_tell": 4}, "on_each_pair's_order": {"agree": 67, "disagree": 1, "too_close_to_tell": 10}, "mean_difference": 0.738, "mean_absolute_difference_as_percent_of_the_mean_size": 31.1, "mean_absolute_difference_in_changes_between_members_as_percent_of_their_mean_size": 32.3}, "LC-ωPBE-D3(BJ) against ωB97M-V": {"on_each_member's_sign": {"agree": 7, "disagree": 1, "too_close_to_tell": 5}, "on_each_pair's_order": {"agree": 67, "disagree": 0, "too_close_to_tell": 11}, "mean_difference": 1.53, "mean_absolute_difference_as_percent_of_the_mean_size": 53.4, "mean_absolute_difference_in_changes_between_members_as_percent_of_their_mean_size": 10.4}, "CCSD(T) against ωB97M-V": {"on_each_member's_sign": {"agree": 3, "disagree": 1}, "on_each_pair's_order": {"agree": 6, "disagree": 0}, "mean_difference": 1.15, "mean_absolute_difference_as_percent_of_the_mean_size": 21.7, "mean_absolute_difference_in_changes_between_members_as_percent_of_their_mean_size": 3.5}}}, {"quantity": "the product's shortest bond from the centre to that ligand, in Å", "methods_and_checks": ["B3LYP-D4 in C-PCM water, with no outer waters. Each species' form was chosen by ωB97M-V, allowing for outer waters, and so needn't be its lowest without them, or in another method."], "members": [{"member": "Mn", "note": "In [Mn(C₆H₅N₃)(H₂O)₅]²⁺.", "B3LYP-D4": 2.215}, {"member": "Fe", "note": "In [Fe(C₆H₅N₃)(H₂O)₅]²⁺.", "B3LYP-D4": 2.147}, {"member": "Co", "note": "In [Co(C₆H₅N₃)(H₂O)₅]²⁺.", "B3LYP-D4": 2.103}, {"member": "Ni", "note": "In [Ni(C₆H₅N₃)(H₂O)₅]²⁺.", "B3LYP-D4": 2.052}, {"member": "Cu", "note": "In [Cu(C₆H₅N₃)(H₂O)₅]²⁺.", "B3LYP-D4": 1.978}, {"member": "Zn", "note": "In [Zn(C₆H₅N₃)(H₂O)₅]²⁺.", "B3LYP-D4": 2.087}, {"member": "Ru", "note": "In [Ru(C₆H₅N₃)(H₂O)₅]²⁺.", "B3LYP-D4": 2.004}, {"member": "Pd", "note": "In [Pd(C₆H₅N₃)(H₂O)₃]²⁺.", "B3LYP-D4": 1.978}, {"member": "Cd", "note": "In [Cd(C₆H₅N₃)(H₂O)₅]²⁺.", "B3LYP-D4": 2.292}, {"member": "Sn", "note": "In [Sn(C₆H₅N₃)(H₂O)₃]²⁺.", "B3LYP-D4": 2.32}, {"member": "Pt", "note": "In [Pt(C₆H₅N₃)(H₂O)₃]²⁺.", "B3LYP-D4": 1.983}, {"member": "Hg", "note": "In [Hg(C₆H₅N₃)(H₂O)₅]²⁺.", "B3LYP-D4": 2.19}, {"member": "Pb", "note": "In [Pb(C₆H₅N₃)(H₂O)₄]²⁺.", "B3LYP-D4": 2.617}]}]}